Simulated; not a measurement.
{"formula": "Fe2Ni6Au", "space_group": "C2/m", "property": "Mössbauer parameters", "of": {"nucleus": "197Au"}, "method": {"name": "r²SCAN", "program": "dft", "known_error": "Those of linear gold(I) were 11 to 38% too small, and those of square-planar gold(III) up to 1.9 mm/s off, most of all where the measured one is near zero. These runs use the DFT code's usual PAW data, as the ground state did."}, "notes": ["The hyperfine field rests on the calculated magnetic order, leaves out its orbital and dipolar parts, which can be as large, and isn't given as a value. It has hardly been tested at this nucleus, and may be several times off.", "Spin–orbit coupling is left out, which can move the gradients at and beside Au. In our tests it moved some heavy elements' by next to nothing, and Bi's in Bi₂Se₃ by over half.", "The gradients are those of the magnetic state, whose order, uneven filling of the orbitals or slight distortion can give a site a gradient or an asymmetry that the structure's symmetry forbids.", "Where the asymmetry is near 1, the signs and Vzz's axis say little.", "The line was fitted to shifts from −1.47 to +2.45 mm/s, so one outside that range may be further off.", "The remaining notes are on the crystal's structure and ground state.", "r²SCAN puts the magnetic metals Cr, Fe and Co too low in energy beside many of their compounds, so one that has been made can seem unstable, most of all where that element is among its competing phases.", "r²SCAN can give a metal moments that are too large, or that the real one lacks, and can choose the wrong order."], "structure": {"cell": {"a": 7.995, "b": 3.592, "c": 7.65, "beta": 107.65}, "sites": [["Fe", "4i", 0.3196, 0, 0.762], ["Ni", "4i", 0.0037, 0, 0.344], ["Ni", "4i", 0.3358, 0, 0.4496], ["Ni", "4i", 0.3365, 0, 0.126], ["Au", "2a", 0, 0, 0]], "relaxed_in": "r²SCAN", "starting_structure": "a calculated one from the Alexandria database"}, "values": {"sites": {"Au": {"isomer_shift_mm_per_s": null, "quadrupole_splitting_mm_per_s": 0.71, "Vzz_1e21_V_per_m2": 5.97, "asymmetry": 0.86, "Vzz_axis": "along b", "contact_hyperfine_field_T": null}}}, "ground_state": {"method": "r²SCAN", "program": "dft", "energy_above_hull_meV_per_atom": 93, "magnetic_order": "ferromagnetic"}, "notes_on_the_results": {"notes": ["The parameters are for atoms at rest. Velocities are for the γ ray of 77.3 keV. The splitting has the sign of eQVzz, for the ground level's tabulated quadrupole moment Q of +547 mb (Stone, IAEA, INDC(NDS)-0833, 2021).", "At Au the isomer shift comes out as +3.81 mm/s.", "At Au the calculation gives a contact hyperfine field of −71.7 T, counted as positive along the crystal's net spin moment.", "By Löwdin's projections in the DFT code, Au's d orbitals hold 9.65 electrons, and dxy + dx²−y² − (dxz + dyz)/2 − dz² is −0.01, with z along the axis of Vzz. These counts move charge from anions to cations, so they compare only between sites with like neighbours, and to about 0.03 electron. A positive imbalance makes Vzz more positive, but uneven p orbitals, which aren't counted, often outweigh it.", "The isomer shift is against a source in Pt, from the density at the nucleus by a straight line that is fitted to the measured shifts of 12 sites. It misses those by nearly a fifth of their range, so the shift isn't given as a value."]}, "run_times": {"this_property": ["r²SCAN single point with electric field gradients (9 atoms, 4,752 k-points, spin-polarised): 6.3 min on 16 vCPUs (Intel Xeon).", "r²SCAN single point with electric field gradients on a coarser k-mesh as a check (9 atoms, 1,944 k-points, spin-polarised): 3.2 min on 16 vCPUs (Intel Xeon).", "r²SCAN single point (9 atoms, 960 k-points, spin-polarised): 1.9 min on 16 vCPUs (Intel Xeon).", "Together these used 3.0 vCPU-hours."]}}